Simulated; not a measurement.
{"formula": "Na2AgNiBr6", "space_group": "P1", "property": "band gap", "method": {"name": "HSE06, without phonons or spin–orbit coupling", "program": "dft", "known_error": "In our tests on 44 magnetic insulators of 3d metals, HSE06 missed the measured gap, mostly an edge of absorption, by 0.7 eV on average, and was usually too wide."}, "notes": ["Whether the gap is direct is judged in the zone of the magnetic cell, which is twice as large as the crystal's primitive cell and folds its bands.", "HSE06 can hold up moments and open a false gap in a compound that is really a metal, as many with one d electron or a mixed valence are.", "The remaining notes are on the crystal's structure and ground state.", "r²SCAN+U+rVV10 can choose the wrong magnetic order, or give one to a crystal that really has none."], "caution": "The crystal's structure or ground state is in some doubt; see the notes after the results.", "values": {"band_gap_eV": 0.82, "gap_type": "indirect", "least_direct_gap_eV": 0.85, "sizes_of_the_largest_moments_within_atomic_spheres_μB": {"Ni": 1.6, "Ag": 0.27}}, "structure": {"cell": {"a": 6.886, "b": 7.003, "c": 7.169, "alpha": 61.77, "beta": 89.78, "gamma": 62.52}, "sites": [["Na", "1a", 0, 0, 0], ["Na", "1a", 0.4872, 0.0208, 0.4845], ["Ag", "1a", 0.2886, 0.4259, 0.8907], ["Ni", "1a", 0.795, 0.4161, 0.3974], ["Br", "1a", 0.0447, 0.2936, 0.1564], ["Br", "1a", 0.1578, 0.293, 0.6515], ["Br", "1a", 0.432, 0.5274, 0.155], ["Br", "1a", 0.565, 0.5178, 0.6584], ["Br", "1a", 0.68, 0.8673, 0.1754], ["Br", "1a", 0.9078, 0.9615, 0.6245]], "relaxed_in": "r²SCAN+U+rVV10 (U = 2.4 eV on Ni)", "starting_structure": "a calculated one from the Alexandria database"}, "ground_state": {"method": "r²SCAN+U+rVV10", "program": "dft", "energy_above_hull_meV_per_atom": 71, "band_gap_eV": 0.28, "magnetic_order": "antiferromagnetic"}, "notes_on_the_results": {"notes": ["The remaining notes are on the crystal's structure and ground state.", "The crystal's relaxation began in space group R3 with 10 atoms in the primitive cell, and didn't keep that symmetry.", "Against the structure on which the magnetic orders were first compared, the lowest one's relaxation strains the crystal by up to 5.0% and shifts atoms by up to 0.14 Å."]}, "run_times": {"this_property": ["HSE06 single point with band energies, 3 runs (20 atoms, 18 k-points, bands at 7 k-points, spin-polarised): 84 s to 1.8 min each on 32 vCPUs (Intel Xeon), summing to 4.7 min.", "PBEsol+U single point, 2 runs (20 atoms, 6 k-points, spin-polarised): 23 to 24 s each on 4 vCPUs (Intel Xeon).", "PBEsol+U search for the lowest filling of the orbitals (20 atoms, 6 k-points, spin-polarised, light settings): 31 s on 4 vCPUs (Intel Xeon).", "Together these used 2.6 vCPU-hours."]}}